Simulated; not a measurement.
{"series": "Binding of C₆H₄O₂²⁻, to give M(II) with 1 × catecholate, at a net charge of 0", "what_changes": "the element M", "about": "These values are gathered from the members' own records, and the series may have further members that aren't given here. A pair of members is compared in the methods that have both. The methods disagree on it if two put it in opposite orders, each by more than any stated margin, and it's otherwise too close to tell if one is within that margin. Signs are counted likewise. A percentage is null where the mean size is within the margin. Agreement between methods doesn't show that they're right.", "quantities": [{"quantity": "log₁₀ K of binding, with 12 outer waters", "methods_and_checks": ["Single points in def2-TZVPD and SMD water, with any CCSD(T) in a local approximation (DLPNO) and near its basis limit, on B3LYP-D4's structures and vibrations of the lowest forms that a learned potential proposed, at 25 °C. Any CCSD(T) has ωB97M-V's outer waters. All methods share their arrangements, which scatter by about 6 kJ/mol a solute, so small differences between members may be chance. Against 553 binding constants that were measured, or follow from measured constants, ωB97M-V's values with 12 outer waters were 2.5 powers of ten off on average (50% of their mean size), with a mean error of +1.8. The other methods' average misses were: PBE0-D3(BJ) 3.3, r²SCAN-D4 2.9, CCSD(T) 2.5 (on 131). Between like-charged cases that differ only in the ion or the ligand, the 2741 changes were off by 67% of their measured mean size, and 92% of the 1754 of a power of ten or more had the right sign. Within one oxidation state, the 2708 changes were off by 67% of their measured mean size, and 92% of the 1736 of a power of ten or more had the right sign. The check of ωB97M-V, whose marks were 2 powers of ten, 50% and 85%, was missed."], "members": [{"member": "Mg", "note": "[Mg(H₂O)₆]²⁺ + C₆H₄O₂²⁻ ⇌ [Mg(C₆H₄O₂)(H₂O)₄] + 2 H₂O.", "ωB97M-V": 11.2, "PBE0-D3(BJ)": 11.1, "r²SCAN-D4": 9.7}, {"member": "Ca", "note": "[Ca(H₂O)₈]²⁺ + C₆H₄O₂²⁻ ⇌ [Ca(C₆H₄O₂)(H₂O)₆] + 2 H₂O.", "ωB97M-V": 6.8, "PBE0-D3(BJ)": 8.1, "r²SCAN-D4": 6.4}, {"member": "Mn", "note": "[Mn(H₂O)₆]²⁺ + C₆H₄O₂²⁻ ⇌ [Mn(C₆H₄O₂)(H₂O)₄] + 2 H₂O.", "ωB97M-V": 11.9, "PBE0-D3(BJ)": 12.5, "r²SCAN-D4": 11.1}, {"member": "Fe", "note": "[Fe(H₂O)₆]²⁺ + C₆H₄O₂²⁻ ⇌ [Fe(C₆H₄O₂)(H₂O)₄] + 2 H₂O.", "ωB97M-V": 14.9, "PBE0-D3(BJ)": 15.0, "r²SCAN-D4": 14.4}, {"member": "Co", "note": "[Co(H₂O)₆]²⁺ + C₆H₄O₂²⁻ ⇌ [Co(C₆H₄O₂)(H₂O)₄] + 2 H₂O.", "ωB97M-V": 16.3, "PBE0-D3(BJ)": 16.1, "r²SCAN-D4": 15.6}, {"member": "Ni", "note": "[Ni(H₂O)₆]²⁺ + C₆H₄O₂²⁻ ⇌ [Ni(C₆H₄O₂)(H₂O)₄] + 2 H₂O. Its record lists a doubt.", "ωB97M-V": 15.8, "PBE0-D3(BJ)": 16.2, "r²SCAN-D4": 15.2}, {"member": "Cu", "note": "[Cu(H₂O)₆]²⁺ + C₆H₄O₂²⁻ ⇌ [Cu(C₆H₄O₂)(H₂O)₂] + 4 H₂O. Its record lists a doubt.", "ωB97M-V": 13.3, "PBE0-D3(BJ)": 15.7, "r²SCAN-D4": 14.7}, {"member": "Zn", "note": "[Zn(H₂O)₆]²⁺ + C₆H₄O₂²⁻ ⇌ [Zn(C₆H₄O₂)(H₂O)₄] + 2 H₂O.", "ωB97M-V": 13.0, "PBE0-D3(BJ)": 12.6, "r²SCAN-D4": 11.6, "CCSD(T)": 13.7}, {"member": "Ge", "note": "[Ge(H₂O)₄]²⁺ + C₆H₄O₂²⁻ ⇌ [Ge(C₆H₄O₂)(H₂O)] + 3 H₂O.", "ωB97M-V": 28.7, "PBE0-D3(BJ)": 28.0, "r²SCAN-D4": 25.5}, {"member": "Sr", "note": "[Sr(H₂O)₉]²⁺ + C₆H₄O₂²⁻ ⇌ [Sr(C₆H₄O₂)(H₂O)₆] + 3 H₂O.", "ωB97M-V": 7.6, "PBE0-D3(BJ)": 9.6, "r²SCAN-D4": 7.7}, {"member": "Cd", "note": "[Cd(H₂O)₇]²⁺ + C₆H₄O₂²⁻ ⇌ [Cd(C₆H₄O₂)(H₂O)₃] + 4 H₂O.", "ωB97M-V": 10.5, "PBE0-D3(BJ)": 14.5, "r²SCAN-D4": 10.7, "CCSD(T)": 13.0}, {"member": "Sn", "note": "[Sn(H₂O)₅]²⁺ + C₆H₄O₂²⁻ ⇌ [Sn(C₆H₄O₂)(H₂O)₂] + 3 H₂O.", "ωB97M-V": 21.7, "PBE0-D3(BJ)": 21.8, "r²SCAN-D4": 19.5, "CCSD(T)": 24.4}, {"member": "Ba", "note": "[Ba(H₂O)₉]²⁺ + C₆H₄O₂²⁻ ⇌ [Ba(C₆H₄O₂)(H₂O)₆] + 3 H₂O.", "ωB97M-V": 4.7, "PBE0-D3(BJ)": 6.4, "r²SCAN-D4": 4.2}, {"member": "Pb", "note": "[Pb(H₂O)₆]²⁺ + C₆H₄O₂²⁻ ⇌ [Pb(C₆H₄O₂)(H₂O)₂] + 4 H₂O.", "ωB97M-V": 15.9, "PBE0-D3(BJ)": 16.4, "r²SCAN-D4": 14.6}], "agreement": {"margin": 0.5, "all methods": {"on_each_member's_sign": {"agree": 14, "disagree": 0}, "on_each_pair's_order": {"agree": 77, "disagree": 4, "too_close_to_tell": 10}}, "PBE0-D3(BJ) against ωB97M-V": {"on_each_member's_sign": {"agree": 14, "disagree": 0}, "on_each_pair's_order": {"agree": 79, "disagree": 4, "too_close_to_tell": 8}, "mean_difference": 0.836, "mean_absolute_difference_as_percent_of_the_mean_size": 7.5, "mean_absolute_difference_in_changes_between_members_as_percent_of_their_mean_size": 21.1}, "r²SCAN-D4 against ωB97M-V": {"on_each_member's_sign": {"agree": 14, "disagree": 0}, "on_each_pair's_order": {"agree": 80, "disagree": 1, "too_close_to_tell": 10}, "mean_difference": -0.814, "mean_absolute_difference_as_percent_of_the_mean_size": 7.7, "mean_absolute_difference_in_changes_between_members_as_percent_of_their_mean_size": 18.0}, "CCSD(T) against ωB97M-V": {"on_each_member's_sign": {"agree": 3, "disagree": 0}, "on_each_pair's_order": {"agree": 3, "disagree": 0}, "mean_difference": 1.97, "mean_absolute_difference_as_percent_of_the_mean_size": 13.1, "mean_absolute_difference_in_changes_between_members_as_percent_of_their_mean_size": 17.9}}}, {"quantity": "log₁₀ K of binding, with no outer waters", "methods_and_checks": ["Single points in def2-TZVPD and SMD water, with any CCSD(T) in a local approximation (DLPNO) and near its basis limit, on B3LYP-D4's structures and vibrations of the lowest forms that a learned potential proposed, at 25 °C. Each species' form was chosen by ωB97M-V, allowing for outer waters, and so needn't be its lowest without them, or in another method. Against 553 binding constants that were measured, or follow from measured constants, ωB97M-V's values with no outer waters were 9.3 powers of ten off on average (185% of their mean size), with a mean error of +9.3. The other methods' average misses were: PBE0-D3(BJ) 10.0, r²SCAN-D4 10.1, LC-ωPBE-D3(BJ) 10.4, CCSD(T) 9.1 (on 188). Between like-charged cases that differ only in the ion or the ligand, the 2741 changes were off by 121% of their measured mean size, and 93% of the 1754 of a power of ten or more had the right sign. Within one oxidation state, the 2708 changes were off by 120% of their measured mean size, and 93% of the 1736 of a power of ten or more had the right sign. The check of ωB97M-V, whose marks were 2 powers of ten, 50% and 85%, was missed."], "members": [{"member": "Mg", "note": "[Mg(H₂O)₆]²⁺ + C₆H₄O₂²⁻ ⇌ [Mg(C₆H₄O₂)(H₂O)₄] + 2 H₂O.", "ωB97M-V": 20.4, "PBE0-D3(BJ)": 19.9, "r²SCAN-D4": 19.5, "LC-ωPBE-D3(BJ)": 20.7}, {"member": "Ca", "note": "[Ca(H₂O)₉]²⁺ + C₆H₄O₂²⁻ ⇌ [Ca(C₆H₄O₂)(H₂O)₆] + 3 H₂O.", "ωB97M-V": 16.4, "PBE0-D3(BJ)": 18.9, "r²SCAN-D4": 17.5, "LC-ωPBE-D3(BJ)": 18.7}, {"member": "Mn", "note": "[Mn(H₂O)₆]²⁺ + C₆H₄O₂²⁻ ⇌ [Mn(C₆H₄O₂)(H₂O)₄] + 2 H₂O.", "ωB97M-V": 22.4, "PBE0-D3(BJ)": 22.3, "r²SCAN-D4": 22.5, "LC-ωPBE-D3(BJ)": 23.1}, {"member": "Fe", "note": "[Fe(H₂O)₆]²⁺ + C₆H₄O₂²⁻ ⇌ [Fe(C₆H₄O₂)(H₂O)₄] + 2 H₂O.", "ωB97M-V": 24.1, "PBE0-D3(BJ)": 24.0, "r²SCAN-D4": 25.0, "LC-ωPBE-D3(BJ)": 24.8}, {"member": "Co", "note": "[Co(H₂O)₆]²⁺ + C₆H₄O₂²⁻ ⇌ [Co(C₆H₄O₂)(H₂O)₄] + 2 H₂O.", "ωB97M-V": 23.9, "PBE0-D3(BJ)": 23.8, "r²SCAN-D4": 24.7, "LC-ωPBE-D3(BJ)": 24.8}, {"member": "Ni", "note": "[Ni(H₂O)₆]²⁺ + C₆H₄O₂²⁻ ⇌ [Ni(C₆H₄O₂)(H₂O)₄] + 2 H₂O. Its record lists a doubt.", "ωB97M-V": 25.6, "PBE0-D3(BJ)": 25.5, "r²SCAN-D4": 26.1, "LC-ωPBE-D3(BJ)": 26.7}, {"member": "Cu", "note": "[Cu(H₂O)₆]²⁺ + C₆H₄O₂²⁻ ⇌ [Cu(C₆H₄O₂)(H₂O)₂] + 4 H₂O. For [Cu(C₆H₄O₂)(H₂O)₂]: Its C₆H₄O₂ has a spin population of 1.0 in ωB97M-V, and so is largely a radical. The centre's oxidation state is only formal. Its record lists a doubt.", "ωB97M-V": 29.4, "PBE0-D3(BJ)": 29.7, "r²SCAN-D4": 30.9, "LC-ωPBE-D3(BJ)": 34.0}, {"member": "Zn", "note": "[Zn(H₂O)₆]²⁺ + C₆H₄O₂²⁻ ⇌ [Zn(C₆H₄O₂)(H₂O)₄] + 2 H₂O.", "ωB97M-V": 24.1, "PBE0-D3(BJ)": 23.8, "r²SCAN-D4": 23.7, "LC-ωPBE-D3(BJ)": 24.8, "CCSD(T)": 24.8}, {"member": "Ge", "note": "[Ge(H₂O)₄]²⁺ + C₆H₄O₂²⁻ ⇌ [Ge(C₆H₄O₂)(H₂O)] + 3 H₂O.", "ωB97M-V": 52.1, "PBE0-D3(BJ)": 52.2, "r²SCAN-D4": 51.2, "LC-ωPBE-D3(BJ)": 54.8, "CCSD(T)": 54.7}, {"member": "Sr", "note": "[Sr(H₂O)₉]²⁺ + C₆H₄O₂²⁻ ⇌ [Sr(C₆H₄O₂)(H₂O)₆] + 3 H₂O.", "ωB97M-V": 12.8, "PBE0-D3(BJ)": 14.3, "r²SCAN-D4": 13.1, "LC-ωPBE-D3(BJ)": 14.2}, {"member": "Cd", "note": "[Cd(H₂O)₇]²⁺ + C₆H₄O₂²⁻ ⇌ [Cd(C₆H₄O₂)(H₂O)₃] + 4 H₂O.", "ωB97M-V": 22.0, "PBE0-D3(BJ)": 23.4, "r²SCAN-D4": 21.1, "LC-ωPBE-D3(BJ)": 24.4, "CCSD(T)": 24.5}, {"member": "Sn", "note": "[Sn(H₂O)₅]²⁺ + C₆H₄O₂²⁻ ⇌ [Sn(C₆H₄O₂)(H₂O)₂] + 3 H₂O.", "ωB97M-V": 39.9, "PBE0-D3(BJ)": 39.3, "r²SCAN-D4": 38.5, "LC-ωPBE-D3(BJ)": 41.9, "CCSD(T)": 42.6}, {"member": "Ba", "note": "[Ba(H₂O)₉]²⁺ + C₆H₄O₂²⁻ ⇌ [Ba(C₆H₄O₂)(H₂O)₆] + 3 H₂O.", "ωB97M-V": 11.9, "PBE0-D3(BJ)": 12.9, "r²SCAN-D4": 12.3, "LC-ωPBE-D3(BJ)": 12.7}, {"member": "Pb", "note": "[Pb(H₂O)₆]²⁺ + C₆H₄O₂²⁻ ⇌ [Pb(C₆H₄O₂)(H₂O)₂] + 4 H₂O.", "ωB97M-V": 30.4, "PBE0-D3(BJ)": 30.6, "r²SCAN-D4": 29.6, "LC-ωPBE-D3(BJ)": 32.4, "CCSD(T)": 33.0}], "agreement": {"margin": 0.5, "all methods": {"on_each_member's_sign": {"agree": 14, "disagree": 0}, "on_each_pair's_order": {"agree": 83, "disagree": 2, "too_close_to_tell": 6}}, "PBE0-D3(BJ) against ωB97M-V": {"on_each_member's_sign": {"agree": 14, "disagree": 0}, "on_each_pair's_order": {"agree": 85, "disagree": 0, "too_close_to_tell": 6}, "mean_difference": 0.371, "mean_absolute_difference_as_percent_of_the_mean_size": 2.5, "mean_absolute_difference_in_changes_between_members_as_percent_of_their_mean_size": 8.6}, "r²SCAN-D4 against ωB97M-V": {"on_each_member's_sign": {"agree": 14, "disagree": 0}, "on_each_pair's_order": {"agree": 86, "disagree": 1, "too_close_to_tell": 4}, "mean_difference": 0.0214, "mean_absolute_difference_as_percent_of_the_mean_size": 3.1, "mean_absolute_difference_in_changes_between_members_as_percent_of_their_mean_size": 9.4}, "LC-ωPBE-D3(BJ) against ωB97M-V": {"on_each_member's_sign": {"agree": 14, "disagree": 0}, "on_each_pair's_order": {"agree": 83, "disagree": 1, "too_close_to_tell": 7}, "mean_difference": 1.61, "mean_absolute_difference_as_percent_of_the_mean_size": 6.4, "mean_absolute_difference_in_changes_between_members_as_percent_of_their_mean_size": 11.0}, "CCSD(T) against ωB97M-V": {"on_each_member's_sign": {"agree": 5, "disagree": 0}, "on_each_pair's_order": {"agree": 9, "disagree": 0, "too_close_to_tell": 1}, "mean_difference": 2.22, "mean_absolute_difference_as_percent_of_the_mean_size": 6.6, "mean_absolute_difference_in_changes_between_members_as_percent_of_their_mean_size": 5.4}}}, {"quantity": "the product's shortest bond from the centre to that ligand, in Å", "methods_and_checks": ["B3LYP-D4 in C-PCM water, with no outer waters. Each species' form was chosen by ωB97M-V, allowing for outer waters, and so needn't be its lowest without them, or in another method."], "members": [{"member": "Mg", "note": "In [Mg(C₆H₄O₂)(H₂O)₄].", "B3LYP-D4": 2.01}, {"member": "Ca", "note": "In [Ca(C₆H₄O₂)(H₂O)₆].", "B3LYP-D4": 2.274}, {"member": "Mn", "note": "In [Mn(C₆H₄O₂)(H₂O)₄].", "B3LYP-D4": 2.087}, {"member": "Fe", "note": "In [Fe(C₆H₄O₂)(H₂O)₄].", "B3LYP-D4": 2.048}, {"member": "Co", "note": "In [Co(C₆H₄O₂)(H₂O)₄].", "B3LYP-D4": 2.014}, {"member": "Ni", "note": "In [Ni(C₆H₄O₂)(H₂O)₄].", "B3LYP-D4": 1.998}, {"member": "Cu", "note": "In [Cu(C₆H₄O₂)(H₂O)₂]. For [Cu(C₆H₄O₂)(H₂O)₂]: Its C₆H₄O₂ has a spin population of 1.0 in ωB97M-V, and so is largely a radical. The centre's oxidation state is only formal.", "B3LYP-D4": 2.071}, {"member": "Zn", "note": "In [Zn(C₆H₄O₂)(H₂O)₄].", "B3LYP-D4": 2.013}, {"member": "Ge", "note": "In [Ge(C₆H₄O₂)(H₂O)].", "B3LYP-D4": 1.895}, {"member": "Sr", "note": "In [Sr(C₆H₄O₂)(H₂O)₆].", "B3LYP-D4": 2.494}, {"member": "Cd", "note": "In [Cd(C₆H₄O₂)(H₂O)₃].", "B3LYP-D4": 2.197}, {"member": "Sn", "note": "In [Sn(C₆H₄O₂)(H₂O)₂].", "B3LYP-D4": 2.125}, {"member": "Ba", "note": "In [Ba(C₆H₄O₂)(H₂O)₆].", "B3LYP-D4": 2.701}, {"member": "Pb", "note": "In [Pb(C₆H₄O₂)(H₂O)₂].", "B3LYP-D4": 2.268}]}]}